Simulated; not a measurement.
{"title": "GaCl(g) → GaCl*, on GaAs(110)", "sort": "adsorption of a growth species", "process": "epitaxy on GaAs from the vapour, or its doping, pretreatment or contamination", "equation": "GaCl(g) → GaCl*", "surface": "GaAs(110): unreconstructed, and the face of cleavage rather than the usual one of growth. It is clean. In the equation, * marks a group on the surface.", "molecules": ["gallium monochloride"], "series": [{"series": "adsorption of a growth species, as the reaction changes (crystal: GaAs; face: (110); cover: none)", "what_changes": "the reaction", "here": "GaCl(g) → GaCl*"}, {"series": "adsorption of a growth species, as the face changes (reaction: GaCl(g) → GaCl*; crystal: GaAs; cover: none)", "what_changes": "the face", "here": "(110)"}, {"series": "adsorption of a growth species, as the crystal changes (reaction: GaCl(g) → GaCl*; face: (110); cover: none)", "what_changes": "the crystal", "here": "GaAs"}], "method": {"slab": "The slab has 5 atomic layers, and was built at the bulk's r²SCAN+rVV10 lattice constants. Its lowest layer is held, as is the underside's ending of H. The top's reconstruction and cover were chosen, and weren't tested against others. For this record DFT relaxed all but the 24 held atoms of the slab's 72 (Ga₃₀As₃₀H₁₂), in a periodic cell of 11.98 by 11.30 Å at 90° (1.35 nm²) that is 25 Å high.", "dft": "Plane-wave PAW DFT in our DFT code, with a cutoff of 510 eV (around which the plane waves fade out), a 2×2 mesh of k-points shifted from Γ by 0.5 and 0.5 of a step, Gaussian smearing of 0.02 eV and a dipole correction. Each gas is one molecule in a box, at the same cutoff. Structures were converged on r²SCAN+rVV10's own forces, to 0.03 eV/Å unless a doubt says otherwise, by our optimiser, in which a learned potential only chooses the next point. Each energy is then a single point with a search for lower electronic states, magnetic ones included. The values in HSE06-D3(BJ), rev-vdW-DF2, RPBE and ωB97M-V are such single points on r²SCAN+rVV10's structures, and not those methods' own minima or saddles. RPBE has no dispersion term, so can put a state that dispersion binds, as it does a large adsorbed molecule, far too high.", "search": "Where a state's sites or forms were searched, that was done with the potential PET-MAD (PET-MAD-S 1.6, learned from r²SCAN without spin), with D3(BJ) added. DFT relaxed the lowest few, and its lowest is given, passing over any that were seen to have split or swapped atoms. A lower form may exist. The potential also began with the molecule inside the surface's bonds, and from the forms that like molecules took on like faces."}, "known_errors": ["This sort of step hasn't been checked against measurements. Where 17 of our saddles' energies from the gas were set against experiments, mostly for small molecules on silicon and metals, r²SCAN+rVV10 was off by 0.38 eV on average (70% of their mean size), and too low in 16. On the same structures the error was 0.30 eV (55%) in rev-vdW-DF2, 0.28 eV (51%) in RPBE.", "On our structures, mostly of non-metals, VASP's single points repeated 133 of r²SCAN+rVV10's barriers to 0.008 eV on average (1% of their mean size), and 159 reaction energies to 0.012 eV (1%). A finer k-mesh moved such values by under 0.01 eV on average (under 1%), and by 0.17 eV at most.", "Energies are electronic ones, extrapolated to no smearing, with no zero-point, thermal or entropy terms and no spin–orbit coupling. They hold for this slab and coverage, and the slab's size wasn't varied for this case."], "values": [{"quantity": "adsorption energy", "definition": "The energy with the molecule in the lowest place that was found, less that of the surface and the molecule apart, so it's negative where it binds. No path from the gas was calculated. Forms in which its metal takes a lattice atom's site, or its ligand passes to the surface, can lie lower, and were passed over.", "eV": {"r²SCAN+rVV10": -1.44, "HSE06-D3(BJ)": -1.53, "rev-vdW-DF2": -1.15, "RPBE": -0.45, "ωB97M-V": -1.16}, "agreement": "The slab's 4 methods with dispersion agree on the sign, and span 0.38 eV, or 26% of r²SCAN+rVV10's value. RPBE, without dispersion, has the same sign as r²SCAN+rVV10."}], "states": {"about": "All of these are r²SCAN+rVV10's, unless a key names another method. An atom's number is its place in the cell, and a bonded neighbour is any atom within about 1.3 times the sum of the covalent radii, which at a saddle can be a mere contact. A slab's gap and edges are those of the whole thin slab at its k-points, surface states and underside included, so they aren't the material's own. Those points omit Γ, so they can overstate even the slab's gap, and serve only to compare states. Where a molecule has no bound empty level, its LUMO is a state of its box. The dipole is the whole cell's, and is positive where its positive end is on top.", "each": [{"state": "the surface", "formula": "Ga₃₀As₃₀H₁₂", "forms_relaxed_by_dft": 1, "gap_eV": {"r²SCAN+rVV10": 1.73, "HSE06-D3(BJ)": 2.12}, "band_edges_from_the_vacuum_eV": {"r²SCAN+rVV10": {"highest_filled": -5.48, "lowest_empty": -3.75}, "HSE06-D3(BJ)": {"highest_filled": -5.66, "lowest_empty": -3.54}}, "dipole_e_Å": -0.12}, {"state": "GaCl in the gas", "formula": "GaCl", "bonded_neighbours_Å": {"Ga1": "Cl2 2.20", "Cl2": "Ga1 2.20"}, "bader_charges_e": {"Ga1": 0.65, "Cl2": -0.65}, "homo_lumo_gap_eV": {"r²SCAN+rVV10": 4.64, "HSE06-D3(BJ)": 5.15}}, {"state": "GaCl on the surface", "formula": "Ga₃₁As₃₀H₁₂Cl", "forms_relaxed_by_dft": 4, "bonded_neighbours_Å": {"Ga73": "Cl74 2.42, As2 2.63, Ga10 2.71", "Cl74": "Ga11 2.42, Ga73 2.42"}, "bader_charges_e": {"Ga73": 0.57, "Cl74": -0.64}, "gap_eV": {"r²SCAN+rVV10": 1.67, "HSE06-D3(BJ)": 2.06}, "band_edges_from_the_vacuum_eV": {"r²SCAN+rVV10": {"highest_filled": -5.41, "lowest_empty": -3.74}, "HSE06-D3(BJ)": {"highest_filled": -5.57, "lowest_empty": -3.51}}, "dipole_e_Å": -0.08, "positions_Å": "As2 3.94 1.23 15.33; Ga10 2.07 -3.14 15.04; Ga11 5.97 -3.16 15.09; Ga73 3.33 -1.12 16.35; Cl74 5.63 -1.61 16.93"}]}, "run_times": ["relaxations with the learned potential PET-MAD and D3(BJ), 2 runs (74 atoms): 62 to 92 s each on 8 vCPUs (AMD EPYC, Intel Xeon).", "r²SCAN+rVV10 relaxation in our DFT code, with the learned potential PET-MAD choosing the steps, 5 runs (72 to 74 atoms): 59 to 175 s each on 16 vCPUs (AMD EPYC, Intel Xeon).", "r²SCAN+rVV10 single point in our DFT code, with a search for lower electronic states, 5 runs (72 to 74 atoms): 103 to 279 s each on 16 vCPUs (AMD EPYC, Intel Xeon).", "rev-vdW-DF2 single point in our DFT code, with a search for lower electronic states, 2 runs (72 to 74 atoms): 81 to 110 s each on 16 vCPUs (AMD EPYC, Intel Xeon).", "RPBE single point in our DFT code, with a search for lower electronic states, 2 runs (72 to 74 atoms): 52 to 203 s each on 16 vCPUs (AMD EPYC, Intel Xeon).", "HSE06-D3(BJ) single point in our DFT code, with a search for lower electronic states (72 atoms): 22 s on one H200.", "ωB97M-V single point in our DFT code, with a search for lower electronic states (72 atoms): 61 s on one H200.", "r²SCAN+rVV10 relaxation of a molecule in our DFT code, with the learned potential PET-MAD choosing the steps (2 atoms): 15 s on 8 vCPUs (AMD EPYC).", "r²SCAN+rVV10 single point of a molecule in our DFT code, with a search for lower electronic states (2 atoms): 13 s on 8 vCPUs (AMD EPYC).", "rev-vdW-DF2 single point of a molecule in our DFT code, with a search for lower electronic states (2 atoms): 8 s on 8 vCPUs (AMD EPYC).", "RPBE single point of a molecule in our DFT code, with a search for lower electronic states (2 atoms): 5 s on 8 vCPUs (AMD EPYC).", "HSE06-D3(BJ) single point of a molecule in our DFT code, with a search for lower electronic states (2 atoms): 11 s on 8 vCPUs (AMD EPYC).", "ωB97M-V single point of a molecule in our DFT code, with a search for lower electronic states (2 atoms): 25 s on 8 vCPUs (AMD EPYC).", "HSE06-D3(BJ) single point in our DFT code, with a search for lower electronic states (74 atoms): 29 s on one H100.", "ωB97M-V single point in our DFT code, with a search for lower electronic states (74 atoms): 55 s on one H100."]}